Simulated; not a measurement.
{"formula": "Rb5TaTl2As4", "space_group": "Pnma", "property": "effective masses", "method": {"name": "r²SCAN+rVV10 without spin–orbit coupling or phonons, as the bare bands' conductivity masses, averaged over each edge's carriers at 300 K", "program": "The DFT code and BoltzTraP2 26.3.1", "known_error": "In our tests against HSE06 with spin–orbit coupling, r²SCAN's mean masses were 8% off for the electrons of 12 semiconductors and 13% off for the holes of nine, which were mostly too light."}, "notes": ["A carrier's mass is the harmonic mean over directions.", "The distance to the next band is the least at one k-point, among the states within 0.1 eV of the edge.", "Spin–orbit coupling on its heavy atoms can change the masses markedly.", "Spin–orbit coupling splits a degenerate valence top, and can make the holes' density-of-states mass lighter.", "Coordinates of k are in the reciprocal axes of the conventional cell.", "The remaining notes are on the crystal's structure and ground state.", "The gap in r²SCAN+rVV10 is typically 20 to 30% too narrow, by our tests."], "structure": {"cell": {"a": 19.159, "b": 11.066, "c": 7.708}, "sites": [["Rb", "4c", 0.0216, 0.25, 0.1027], ["Rb", "8d", 0.078, 0.0254, 0.6962], ["Rb", "8d", 0.2483, 0.5511, 0.4801], ["Ta", "4c", 0.3369, 0.25, 0.5831], ["Tl", "4c", 0.1855, 0.25, 0.3185], ["Tl", "4c", 0.4463, 0.25, 0.9277], ["As", "4c", 0.2103, 0.25, 0.6685], ["As", "4c", 0.3355, 0.25, 0.2633], ["As", "8d", 0.102, 0.5682, 0.198]], "relaxed_in": "r²SCAN+rVV10", "starting_structure": "a calculated one from the Materials Project"}, "values": {"electron_mass_mₑ": 2.8, "electron_masses_by_direction_mₑ": {"along b": 1.4, "along c": 4.6, "along a": 6.6}, "electron_density_of_states_mass_mₑ": 5.3, "effective_density_of_conduction_states_at_300_K_per_cm3": 3.1e+20, "conduction_bottom_at": "zone-boundary point k = (0, 0.5, 0.5)", "distance_to_the_next_conduction_band_eV": 0.0, "hole_mass_mₑ": 3.0, "hole_masses_by_direction_mₑ": {"along b": 1.4, "along a": 3.8, "along c": 23}, "hole_density_of_states_mass_mₑ": 4.8, "effective_density_of_valence_states_at_300_K_per_cm3": 2.6e+20, "valence_top_at": "zone-boundary point k = (0, 0.5, 0)", "distance_to_the_next_valence_band_eV": 0.0}, "ground_state": {"method": "r²SCAN+rVV10", "program": "dft", "energy_above_hull_meV_per_atom": 0, "magnetic_order": "none"}, "notes_on_the_results": {"notes": ["Two bands meet at the conduction bottom, to within 5 meV.", "Two bands meet at the valence top, to within 5 meV."]}, "run_times": {"this_property": ["r²SCAN+rVV10 single point with band energies, 7 runs (48 atoms, 6 k-points): from 14 s (bands at 1 k-point) to 11 min (bands at 320 k-points) on 16 vCPUs (Intel Xeon), summing to 33 min.", "BoltzTraP2, band interpolation and Boltzmann transport (48 atoms, 22 bands, 445 irreducible k-points): 6 s on 4 vCPUs (AMD EPYC).", "Together these used 8.7 vCPU-hours."]}}